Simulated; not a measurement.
{"material": "amorphous CaO on monolayer WS₂", "family": "amorphous insulators on monolayer channels", "design": {"channel": "WS2", "host": "Ca", "guest": null, "share": 0.2, "nitrogen": 0}, "what": "band alignment of amorphous CaO and monolayer WS₂, as the mean of the stacks that pass their tests", "method": "A stack is periodic, with one perfect trigonal prismatic sheet of 12 formula units between the two faces of a film of the insulator. The film was melted and quenched alone by the learned potential PET-MAD, with every mass set to 25 u, and four hydrogens on each face, which extra anions balance (two H₂O in an oxide). Restraints kept it within 21 Å, the anions apart, and each hydrogen on an anion near its face. That potential, with D3's dispersion, laid the sheet on the film and set the stack's height. Then r²SCAN+rVV10 relaxed its atoms for up to about eight steps at Γ, and r²SCAN at one other k-point lined up the sheet and the film's middle by the potentials at their atoms. The insulator's edges are medians over 4 cells of the glass alone, which PET-MAD quenched and r²SCAN relaxed. They are from PBE0 with 1/ε∞ of exact exchange, in one snapshot of PET-MAD's zero-point and 300 K vibrations. The sheet is cut from the 2H crystal, as r²SCAN+rVV10 relaxes that. Its edges are the free sheet's in HSE06, each moved as spin–orbit coupling moves r²SCAN's. The code is our DFT code, but for the crystal, the spin–orbit shifts and the glass's ε∞, which are VASP's. VASP is version 6.6.1, in our patched build r9 for the channel, and our patched build r10 for the permittivity. Stacks and cells of the glass are tested by their structures, with limits of our own, and those that fail are left out of the means. A stack fails if its film flew apart in the melt, if its film is polarised, if it holds a molecule of N₂, or if it partly crystallised. A cell of the glass fails for either of the last two reasons, and also counts as partly crystallised if neighbouring cations' bond-order vectors q₆ overlap by over 0.5 on average. One with a bond between two anions is also run in r²SCAN on 2×2×2 k-points, and fails unless it has a gap of at least 0.5 eV there. Any that fail several tests are counted under only one. The method's own check against measurements was made without these tests. A film counts as polarised if its ions' formal charges, such as −2 for O, add up to a dipole of over 15 e Å, or if its potential varies by over 1 eV with depth. That potential is r²SCAN's at the atoms, less the bulk glass's, averaged over each of six layers 3 Å deep, and without the part that the two surfaces share in the median of this design's films. Here fewer than three stacks passed, which is too few for a mean. PET-MAD gives forces in two ways, as the gradient of its energy and by a quicker direct prediction, which needn't agree with it. The glass alone was quenched with the gradient. The stacks, and the glasses in the method's own check against measurements, were quenched with the direct forces. The optical permittivity is from r²SCAN in VASP.", "check_against_measurements": {"summary": "This method failed its check, against 20 barriers for holes by photoemission on MoS₂ and WS₂ of one or more layers. A change of insulator was 1.31 eV off (root mean square), where 0.5 was allowed and predicting no change gives 1.28. The values were 1.0 eV off, and the worst, one each of TiO₂ and ZnO, 2.5 eV. Three changes of channel on silica were 0.95 eV off, against 0.57. Six conduction edges by internal photoemission were from 0.4 eV too low to 1.4 eV too high. These figures are from before hydrogen was tethered to the anions in the melt. The channel's gap, which the barrier for electrons subtracts, is unchecked, as are the density, the permittivity and the bonds.", "properties": {}}, "caveats": ["A stack has a gap if r²SCAN gives it over 0.3 eV at its one k-point. The others are averaged in, and the mean is unsound if they are the majority.", "By our own rule, a cell is partly crystallised if its cations' strongest Bragg peak is over half a perfect crystal's. Glassy ones have 0.15 to 0.4 of it, and some lie between.", "The hybrid's gaps of these glasses can miss those of real films by about 2 eV either way. Silica's is 9.9 eV against a measured 8.9 (Afanas'ev and Stesmans, 2000).", "The quick quench leaves defects in some films, such as molecules of water, or silicon with under four anions."], "caution": "Some of these results are doubtful; see the notes after them.", "percent_of_stacks_with_a_gap": null, "channel_gap_ev": 2.09, "values": {"electron_barrier_ev": null, "hole_barrier_ev": null, "insulator_gap_ev": 4.99, "density_g_cm3": 2.974, "optical_permittivity": 3.377}, "standard_errors_of_sampling": {"electron_barrier_ev": null, "hole_barrier_ev": null, "insulator_gap_ev": 0.072, "density_g_cm3": 0.023, "optical_permittivity": 0.011}, "standard_deviation_between_stacks_ev": null, "with_the_glass_edges_from": {"r2scan": {"electron_barrier_ev": null, "hole_barrier_ev": null}, "hse06": {"electron_barrier_ev": null, "hole_barrier_ev": null}, "dielectric_dependent_pbe0_at_rest": {"electron_barrier_ev": null, "hole_barrier_ev": null}}, "tests_of_the_structures": {"stacks": {"calculated": 16, "passed": 0, "partly_crystallised": 10, "polarised": 6}, "cells_of_the_glass": {"calculated": 6, "passed": 4, "partly_crystallised": 2}}, "estimate_for_four_sheets": {"how": "No such stack was calculated. Four free sheets' edges are placed by the potentials at their outermost sheet's atoms, in the monolayer's line-up. They are from a 6×6 k-mesh, which can widen the gap by about 0.1 eV.", "electron_barrier_ev": null, "hole_barrier_ev": null, "channel_gap_ev": 1.674}, "definitions": "The barrier for holes is the channel's valence edge less the insulator's, and that for electrons is the insulator's conduction edge less the channel's. By our own rule, the glass's valence edge passes over one filled level for every 20 anions, which in oxides usually puts it 0.2 to 0.7 eV under the highest, and with nitrogen can put it further. Its conduction edge passes over up to as many empty levels that are spread over fewer than ten atoms.", "notes_on_the_results": {"caveats": ["The barriers rest on the dipoles of the film's faces, which the potential and the assumed amount of hydrogen set, and the standard errors leave that out. The potential feels no long-range field, and nothing keeps a film unpolarised. So a stack's barriers are for the film's middle, between faces whose own can differ by up to 1 eV in the stacks that count. An insulator that is grown on a sheet may meet it quite differently, and its screening of the sheet's gap isn't included."], "why_null": "Values of percent_of_stacks_with_a_gap, electron_barrier_ev, hole_barrier_ev and standard_deviation_between_stacks_ev that aren't known to be sound are left out."}, "run_times": ["r²SCAN and HSE06 on the channel in our DFT code, 2 runs (3 to 12 atoms): 22 to 28 s each on 16 vCPUs (AMD EPYC, Intel Xeon).", "melt and quench of the film with PET-MAD, 16 runs (136 atoms): 776 to 2,185 s each on 4 vCPUs (AMD EPYC, Intel Xeon).", "relaxation of the sheet on the film with PET-MAD and D3, 16 runs (172 atoms): 173 to 565 s each on 4 vCPUs (AMD EPYC, Intel Xeon).", "r²SCAN+rVV10 relaxation of the stack in our DFT code, 16 runs (172 atoms): 72 to 265 s each on 16 vCPUs (AMD EPYC, Intel Xeon).", "melt, quench and vibrations of the glass with PET-MAD, on its energy's gradient, 6 runs (112 atoms): 2,857 to 2,943 s each on 4 vCPUs (AMD EPYC).", "r²SCAN relaxation of the glass in our DFT code, 6 runs (112 atoms): 102 to 581 s each on 16 vCPUs (AMD EPYC, Intel Xeon).", "levels of the glass in our DFT code, once with HSE06 and twice with dielectric-dependent PBE0, 6 runs (112 atoms): 280 to 497 s each on 16 vCPUs (AMD EPYC)."]}